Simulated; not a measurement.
{"formula": "SiP2O7", "space_group": "Pa-3", "property": "the optical frequencies, with the atoms that move in each", "method": {"name": "lattice dynamics at Γ, starting from the crystal as relaxed in HSEsol", "program": "our DFT code", "run_in": "HSEsol", "as_run": ["Our DFT code calculated the vibrations at Γ by perturbation theory in HSEsol, for the relaxed crystal."], "in_general": "The harmonic frequencies at the zone centre of the primitive cell are calculated in the ground state's own method and magnetic order, for a metal or an insulator. They leave out the longitudinal shift, anharmonicity and the rest of the zone, so they can't show that a crystal is stable. Against 15 or more crystals' measurements, r²SCAN's and HSE06's highest frequency was typically 2 or 3% off, more if soft. Our DFT code gives the force constants, or VASP the forces on displaced atoms, from which our own scripts take them. The scripts impose the crystal's symmetry and the acoustic sum rule, and find the modes.", "caveats": ["This is the small average cell, with straight P–O–P links. The real cubic crystal has a cell 27 times as large, in which most are bent."]}, "notes": ["Our DFT code calculated the vibrations at Γ by perturbation theory in HSEsol, for the relaxed crystal."], "values": {"lowest_optical_vibration_at_Γ_in_cm⁻¹": 100, "highest_vibration_at_Γ_without_the_longitudinal_shift_in_cm⁻¹": 1392}, "structure": {"cell": {"a": 7.636}, "sites": [["Si", "4a", 0, 0, 0], ["P", "8c", 0.3811, 0.3811, 0.3811], ["O", "4b", 0.5, 0.5, 0.5], ["O", "24d", 0.0609, 0.6952, 0.3996]], "relaxed_in": "HSEsol", "starting_structure": "a calculated one from the Materials Project"}, "notes_on_the_results": {"notes": ["Optical vibrations at Γ in cm⁻¹, each with the element that has the largest share of its kinetic energy: 100 (×2, 84% O), 100 (×3, 99% O), 116 (74% O), 116 (×3, 84% O), 143 (×3, 92% O), 189 (70% O), 208 (×3, 73% O), 231 (×3, 94% O), 245 (×2, 86% O), 254 (×2, 65% O), 256 (92% O), 272 (×3, 81% O), 276 (×3, 90% O), 332 (×3, 59% O), 372 (×3, 83% O), 385 (×3, 63% O), 391 (×3, 78% O), 392 (97% O), 402 (×2, 92% O), 412 (×2, 62% O), 418 (×3, 89% O), 438 (×3, 88% O), 445 (×2, 90% O), 445 (×3, 81% O), 448 (×3, 60% O), 453 (50% O), 457 (×3, 63% O), 557 (×2, 58% O), 575 (×3, 68% O), 587 (×3, 50% O), 624 (55% Si), 645 (×3, 52% Si), 672 (×3, 43% Si), 685 (×2, 42% Si), 704 (×3, 40% Si), 723 (80% P), 741 (×3, 73% P), 1092 (×3, 81% O), 1094 (82% O), 1170 (×2, 64% O), 1173 (×3, 63% O), 1220 (×3, 87% O), 1229 (×3, 66% O), 1233 (×2, 65% O), 1236 (×3, 94% O), 1236 (96% O), 1246 (×3, 66% O), 1284 (91% O), 1392 (×3, 69% O). In a polar crystal these are the transverse frequencies.", "Each element's frequency in cm⁻¹, if one of its atoms moved in every primitive cell, all in step, with the other atoms held, as a root mean square over sites and directions: Si 548, P 788 and O 697. The root mean square of all the frequencies at Γ, with the three acoustic ones as zero, is 703 cm⁻¹."]}, "run_times": {"this_calculation": ["Our DFT code, HSEsol DFPT Γ-point phonons with their ground state (40 atoms, 3×3×3 k-mesh): 24 min on 32 vCPUs (AMD EPYC)."]}}